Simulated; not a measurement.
{"formula": "ZrTiSbAs", "space_group": "P-3m1", "property": "Bader charges", "method": {"name": "r²SCAN, with Bader's analysis of the density", "program": "our DFT code", "known_error": "In our tests on over 100 crystals, our DFT code's and VASP's mean charges of an element differed by 0.01 e in the median, and by about 0.3 e at most, in perchlorates, where our DFT code's match a calculation with all the electrons."}, "notes": ["Sites are numbered by element in the order of the structure's list, and are given only where an element's atoms differ by 0.05 e or more.", "A Bader charge is not an oxidation state: in a salt it's usually smaller, and in an alloy it also counts how the atoms share the space.", "Our own script averages the atoms' charges, and gives any maximum of the density on a bond between two like atoms of a non-metal or metalloid to those atoms.", "Electrons between the atoms, as in an electride, count as an atom's unless the density has a maximum there.", "The values leave out spin–orbit coupling."], "structure": {"cell": {"a": 3.845, "c": 12.977}, "sites": [["Zr", "2d", "1/3", "2/3", 0.1143], ["Ti", "2d", "1/3", "2/3", 0.4002], ["Sb", "2d", "1/3", "2/3", 0.7355], ["As", "1a", 0, 0, 0], ["As", "1b", 0, 0, 0.5]], "relaxed_in": "r²SCAN", "starting_structure": "a calculated one from the Open Quantum Materials Database"}, "values": {"mean_charges_e": {"Zr": 1.54, "Ti": 1.38, "Sb": -1.22, "As": -1.7}, "charges_of_unlike_sites_e": {"As1": -1.77, "As2": -1.63}, "mean_basin_volumes_Å3": {"Zr": 15.1, "Ti": 11.2, "Sb": 31.2, "As": 25.6}}, "ground_state": {"method": "r²SCAN", "program": "our DFT code", "energy_above_hull_meV_per_atom": 10, "magnetic_order": "none"}, "run_times": {"this_property": ["Our DFT code, r²SCAN single point with Bader charges (8 atoms, 676 k-points): 30 s on 4 vCPUs (Intel Xeon)."]}}